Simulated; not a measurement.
{"material": "amorphous Nb₅₁Ti₄₉ oxide", "family": "optical oxide films and glasses", "design": {"base": "Ti", "second": "Nb", "second_percent": 51, "third": null, "third_percent": 0, "fourth": null, "fourth_percent": 0}, "nominal_atomic_percent": {"Nb": 15.67, "O": 69.28, "Ti": 15.05}, "method": "The learned potential PET-MAD-S 1.6 cooled 6 melts of about 102 atoms (starting temperature 3200 to 3800 K) at 71 to 83 K/ps, with its pressure corrected to DFT's, to 45% of their starting temperature, and then to 300 K in a few ps. r²SCAN+rVV10 then relaxed each glass's atoms and volume at 0 K. Springs kept the hot anions from pairing. So fast a quench leaves more disorder than a real glass has, and the composition may really crystallise or unmix. VASP then calculated the cells in r²SCAN+rVV10 at one k-point, without spin. A cell counts as relaxed if no force is over 0.15 eV/Å. A learned potential proposes how the ions follow a strain or a field, and directions in which it slides are pinned. That can leave one cell's modulus a fifth too high. The moduli are Voigt's averages, an upper bound. Neighbours are counted within 1.32 times the cation's usual distance to its three nearest anions, and their means are over the cations. The mean bond length averages each kind of bond's median. The formation energy is from the elements' crystals and molecules, whose runs had their own cutoff and k-meshes, with no correction. The electrons' responses are plain r²SCAN's. The spectrum is of independent electrons on a finer mesh, with the empty bands raised by HSE06's shift. Tauc's line is fitted where α is 30,000 to 200,000 per cm, and no gap is given where it ends well below the cells' lowest transitions. The index is at 633 nm, from ε∞ in a finite field, with that spectrum's dispersion.", "check_against_measurements": {"summary": "Against measurements on dense films and bulk glasses of oxides and oxynitrides, this method's mean error, and its root-mean-square error in a change, were: density 1% low and 5% (45 cases); Young's modulus 18% low and 21% (29 cases); index 1% high and 3% (34 cases); dielectric constant κ 3% low and 37% (76 cases); Tauc gap 13% low and 23% (31 cases, and 1 with no value). Over amorphous materials of all sorts, they were 1% high and 2% for 50 bond lengths, and 1% high and 13% for 53 coordination numbers. No formation energy or thermal conductivity was compared.", "properties": {"density": {"bar": "met", "least_change_taken_as_resolved": "12%"}, "Young's modulus": {"bar": "missed, with an error in a change of 21% (23% among films), against a bar of 11% and 64% for predicting no change", "least_change_taken_as_resolved": "26%"}, "refractive index": {"bar": "missed, with an error in a change of 4.1% among films, against a bar of 3.5% and 19% for predicting no change", "least_change_taken_as_resolved": "7%"}, "dielectric constant κ": {"bar": "missed, with an error in a change of 37% (45% among films), against a bar of 15% and 90% for predicting no change", "least_change_taken_as_resolved": "57%"}, "Tauc gap": {"bar": "missed, with an error in a change of 23%, against a bar of 9% and 39% for predicting no change", "least_change_taken_as_resolved": "26%"}, "mean bond length": {"bar": "missed, with an error in a change of 2.7% among films, against a bar of 2% and 22% for predicting no change", "least_change_taken_as_resolved": "4%"}, "mean coordination number": {"bar": "missed, with an error in a change of 13% (15% among films), against a bar of 10% and 69% for predicting no change", "least_change_taken_as_resolved": "17%"}}}, "density_g_per_cm3": {"mean": 4.252, "standard_error": 0.039, "cells": 6}, "youngs_modulus_gpa": {"mean": 91.67, "standard_error": 2.265, "cells": 6}, "refractive_index": {"mean": 2.304, "standard_error": 0.013, "cells": 4}, "static_dielectric_constant": {"mean": 28.628, "standard_error": 1.753, "cells": 4}, "tauc_gap_ev": {"mean": 4.083, "standard_error": 0.033, "cells": 4}, "mean_coordination": {"mean": 5.59, "standard_error": 0.027, "cells": 6}, "mean_bond_length_angstrom": {"mean": 1.945, "standard_error": 0.004, "cells": 6}, "formation_energy_ev_per_atom": {"mean": -3.044, "standard_error": 0.002, "cells": 6}, "reuss_lower_bound_on_youngs_modulus_gpa": 79.079, "neighbours": {"Nb": {"O": {"number": 5.792, "median_distance_angstrom": 1.97}}, "O": {"Nb": {"number": 1.311, "median_distance_angstrom": 1.97}, "Ti": {"number": 1.167, "median_distance_angstrom": 1.918}}, "Ti": {"O": {"number": 5.38, "median_distance_angstrom": 1.918}}}, "spectrum": {"note": "Near and below the gap it includes the defect states that so fast a quench leaves.", "photon_energy_ev": [3.1, 3.6, 4.1, 4.6, 5.1, 5.6, 6.1, 6.6, 7.1], "epsilon_2": [0.0, 0.0, 0.035, 1.516, 4.706, 6.617, 6.679, 6.206, 5.583]}, "notes_on_the_results": {"remarks": ["HSE06's highest filled and lowest empty levels at Γ, which may be a defect's, lie 4.14, 4.17, 4.22, 4.11 eV apart in the cells. It puts the six levels on each side of the gap 1.12 eV further apart, on average, than r²SCAN does.", "Tauc's line is fitted to the cells' mean r²SCAN spectrum of independent electrons, raised by that much, where α is 30,000 to 200,000 cm⁻¹. α first reaches 10,000 cm⁻¹ at 4.25 eV and 100,000 cm⁻¹ at 4.60 eV.", "The cells' own indices are 2.325, 2.282, 2.279, 2.328, and those cells' mean density is 4.205 g/cm³."]}, "run_times": ["melt and quench on the learned potential PET-MAD-S 1.6 (with VASP's single points, to correct its pressure), 6 runs (101 to 104 atoms): 4,523 to 9,401 s each on 4 vCPUs (AMD EPYC, Intel Xeon).", "r²SCAN+rVV10 relaxation in VASP, 6 runs (101 to 104 atoms): 862 to 3,298 s each on 16 vCPUs (AMD EPYC, Intel Xeon).", "r²SCAN response to a field in VASP, 4 runs (101 to 104 atoms): 2,591 to 4,402 s each on 16 vCPUs (AMD EPYC).", "r²SCAN+rVV10 force constants in VASP, 4 runs (101 to 104 atoms): 786 to 1,187 s each on 16 vCPUs (AMD EPYC).", "r²SCAN+rVV10 elastic constants in VASP, 6 runs (101 to 104 atoms): 1,039 to 4,014 s each on 16 vCPUs (AMD EPYC, Intel Xeon).", "HSE06 levels in VASP, 4 runs (101 to 104 atoms): 226 to 359 s each on 16 vCPUs (AMD EPYC).", "r²SCAN optical spectrum in VASP, 4 runs (101 to 104 atoms): 888 to 1,083 s each on 16 vCPUs (AMD EPYC, Intel Xeon)."]}